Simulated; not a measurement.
{"formula": "V4O7F5", "space_group": "P1", "property": "band gap", "method": {"name": "HSE06, without phonons or spin–orbit coupling", "program": "dft", "known_error": "In our tests on seven magnetic oxides of Ti or V, HSE06's gap was 0.9 to 2.2 eV wider than the measured one."}, "notes": ["Whether the gap is direct is judged in the zone of the magnetic cell, which is twice as large as the crystal's primitive cell and folds its bands.", "HSE06 can hold up moments and open a false gap in a compound that is really a metal, as many with one d electron or a mixed valence are.", "The remaining notes are on the crystal's structure and ground state.", "r²SCAN+U can choose the wrong magnetic order, or give one to a crystal that really has none.", "A U can give moments to a compound with one d electron that really has none, as it does the metal SrVO₃, and VO₂, whose ions really pair."], "structure": {"cell": {"a": 5.078, "b": 5.23, "c": 8.812, "alpha": 105.98, "beta": 90.01, "gamma": 118.62}, "sites": [["V", "1a", 0, 0, 0], ["V", "1a", 0.2097, 0.4988, 0.7867], ["V", "1a", 0.4952, -0.0051, 0.5065], ["V", "1a", 0.7622, 0.5656, 0.2662], ["O", "1a", 0.1875, 0.8014, 0.3729], ["O", "1a", 0.198, 0.8123, 0.9438], ["O", "1a", 0.2257, 0.3126, 0.9126], ["O", "1a", 0.6768, 0.8032, 0.4516], ["O", "1a", 0.7022, 0.8022, 0.866], ["O", "1a", 0.8124, 0.7839, 0.1544], ["O", "1a", 0.8583, 0.3066, 0.7039], ["F", "1a", 0.3155, 0.8264, 0.6638], ["F", "1a", 0.3424, 0.2872, 0.204], ["F", "1a", 0.3559, 0.3251, 0.6185], ["F", "1a", 0.7217, 0.3029, 0.4158], ["F", "1a", 0.845, 0.2766, 0.1199]], "relaxed_in": "r²SCAN+U (U = 1 eV on V)", "starting_structure": "a calculated one from the Alexandria database"}, "values": {"band_gap_eV": 2.31, "gap_type": "indirect, but nearly direct", "least_direct_gap_eV": 2.33, "sizes_of_the_largest_moments_within_atomic_spheres_μB": {"V": 0.71}}, "ground_state": {"method": "r²SCAN+U", "program": "dft", "energy_above_hull_meV_per_atom": 7, "band_gap_eV": 0.91, "magnetic_order": "antiferromagnetic"}, "run_times": {"this_property": ["HSE06 single point with band energies (32 atoms, 16 k-points, bands at 7 k-points, spin-polarised): 98 s on 16 vCPUs (AMD EPYC)."]}}